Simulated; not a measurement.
{"subject": "ZnSe with Cu on 1.56% of the Zn sites (3.4×10²⁰ cm⁻³)", "series": ["Dopants on 1.56% of the Zn sites of ZnSe (3.4×10²⁰ cm⁻³)", "Cu on Zn in ZnSe"], "host": {"name": "ZnSe", "space_group": "F-43m", "conventional_vectors_ang": {"a": [5.667, 0.0, 0.0], "b": [0.0, 5.667, 0.0], "c": [0.0, 0.0, 5.667]}, "about": "Its lattice was relaxed beforehand in our DFT code, with r²SCAN.", "conduction_edge_at": "Γ", "valence_edge_at": "Γ"}, "cell": {"about": "One neutral dopant in a periodic cell with the undoped lattice, so the dopants form an ordered array, all of them substitutional, with no pairs, clusters or compensating defects. It doesn't show whether so much can be dissolved, or how much of it would be active in a real sample. In particular, one neutral dopant can't form a negative DX centre by taking another's electron.", "formula": "Zn63Se64Cu", "nearest_dopants_apart_ang": 16.0, "vectors_ang": [[0.0, 11.333, 11.333], [11.333, 0.0, 11.333], [11.333, 11.333, 0.0]]}, "structure": {"method": "r²SCAN in VASP 6.6.1 (our patched build), on a k-mesh of 3×3×3, through Γ, with our own optimiser. PBEsol first relaxed 6 starts with no symmetry in a cell of 64 atoms: the dopant on its site, with its neighbours moved out or in, with a bond broken in either of two ways, and shaken. r²SCAN then relaxed the lowest few there, each with the symmetry that it nearly had, and the best once more with no symmetry and a bond stretched. The lowest, and up to three others that might be lower at this concentration, were then relaxed in this cell. A form with less symmetry is taken only if it's lower by about 0.03 eV. In r²SCAN, a dopant whose valence differs from the replaced atom's began with a moment, and unless one is given lost it, or was lower without it. A hybrid's own relaxation, which wasn't run, might trap a carrier that this leaves free.", "site": "Zn site, beside 4 Se", "point_group": "-43m", "keeps_the_site's_symmetry": true, "dopant's_move_ang": 0.0, "bonds_ang": ["Se 2.412", "Se 2.412", "Se 2.412", "Se 2.412"], "moment_bohr_magnetons": 0.91, "the_replaced_atom's_bonds_ang": ["Se 2.454", "Se 2.454", "Se 2.454", "Se 2.454"], "atoms_near_the_dopant_ang": ["Cu 0.000 0.000 0.000", "Se 1.393 -1.393 -1.393", "Se -1.393 -1.393 1.393", "Se -1.393 1.393 -1.393", "Se 1.393 1.393 1.393", "Zn 2.817 2.817 0.014", "Zn -2.817 -2.817 0.014", "Zn 2.817 0.014 2.817", "Zn -0.014 -2.817 2.817", "Zn -2.817 0.014 -2.817", "Zn -0.014 2.817 -2.817", "Zn 0.014 2.817 2.817", "Zn -2.817 -0.014 2.817", "Zn -2.817 2.817 -0.014", "Zn 0.014 -2.817 -2.817", "Zn 2.817 -0.014 -2.817", "Zn 2.817 -2.817 -0.014"]}, "lattice_strain": {"method": "r²SCAN in VASP 6.6.1 (our patched build): the doped cell's stress, less the undoped cell's and corrected for the plane waves' cutoff and the forces left on its atoms, over the host's stiffness. This is the strain that would free the cell, to first order, averaged over the dopant's orientations. It includes the free carriers' own effect. The bands below are at the undoped lattice, and the gap's further change is the undoped host's under this strain, in r²SCAN.", "known_error": "Against measured lattices, for 17 dopants in Si, Ge, diamond, GaAs, GaSb and two oxides, the median error in the strain over the dopants' density was 0.25 Å³, or 9%, with every sign right, which passed our check. In those oxides, Nb's in SrTiO₃ was 1% too large, and Sn's in In₂O₃ 37% too small. It has no layered host.", "mean_linear_strain_percent": -0.06, "linear_strain_over_the_dopants'_density_ang3": -1.75, "gap's_further_change_eV": 0.008}, "bands": {"method": "Each method is a self-consistent run in VASP 6.6.1 (our patched build) on the structure above, with a Gaussian smearing of 0.08 eV and no spin–orbit coupling. Our own script unfolds its orbitals by projecting them on the host's Bloch states. A doped cell's band edge is where most of the weight of the host's edge state has gone, so the dopant's own states may lie in the gap beyond it. Where the dopant splits degenerate states, an edge or valley is the mean of those that fold onto one k-point of the cell. Changes are from the same cell with no dopant, and an edge's own shift is against the mean potential at the cores of the host's atoms beyond the dopant's neighbours. A share on an atom is that of the weight within all the atoms' spheres. Carriers count as free where over half of their orbital (or 35%, if that gives a whole number of them) lies on the host's few states nearest the edge, or nearly all on its nearest dozen, and the edge itself holds some. Two filled orbitals that share one such state evenly count as one. The plane waves reach 430 eV, with the PAW files Cu_GW, Se_GW and Zn_GW. Levels are from the doped cell's valence edge, and their ranges are over the k-points that were run. The dopant's own are the states with over a quarter of their weight on it, within the energies that were looked at. For these levels, an edge that isn't well defined is taken as the undoped cell's, aligned by the potential at the cores, or, in a cell with no free carriers or partly filled band, as its lowest empty level, if that is higher.", "known_error": "Which of a dopant's carriers are bound, and its own levels, weren't checked against measurements, and one dopant in a cell can't be a mixture of charge states. Mo on 6.25% of In₂O₃'s In sites has no free electrons here in HSE06, though measured Mo-doped films have 2 to 5×10²⁰ cm⁻³. In our tests on F in ZnO and Al in Si, a cutoff of 620 eV with finer grids moved the meta-GGAs' change of gap, Fermi level and mass by at most 1%. For Al in 54 atoms of Si, a finer k-mesh moved HSE06's by 3%, 1% and under 1%. The array's shape matters. For 147 dopants in two shapes of cell, scaled to one concentration, r²SCAN's change of gap differed by a median of 0.012 eV (28% of it), and for one in ten by over 0.04 eV, or more than its own size.", "r²SCAN, a meta-GGA": {"k_mesh": "3×3×3, through Γ", "spin": "It was started with a moment, and the array's moments are all parallel. An edge's level is the two spins' mean.", "outcome": "The dopant mixes so strongly with the host's valence band that its holes are neither clearly free nor clearly bound, so they are given no number, Fermi level or mass.", "moment_bohr_magnetons": {"cell": 0.91, "in_the_dopant's_sphere": 0.25, "in_its_neighbours'": 0.2}, "undoped_gap_eV": 1.85, "conduction_edge": {"shift_eV": 0.02, "weight_kept_percent": 100, "on_the_dopant_percent": 0.4, "minority_spin_over_majority_eV": 0.002}, "valence_edge": {"note": "It isn't well defined, since the dopant spreads its weight over levels that lie well apart.", "split_in_the_minority_spin_between": [{"shift_eV": -0.138, "weight_percent": 46}, {"shift_eV": 0.207, "weight_percent": 52}]}, "impurity_bands_in_the_gap": [{"spin": "minority", "mean_eV": 0.13, "range_eV": [0.04, 0.21], "filled_percent": 54, "on_the_dopant_percent": 37, "on_its_neighbours_percent": 24, "can_hold_electrons": 2}], "dopant's_own_levels": [{"shell": "d", "lies": "in the valence band", "spin": "majority", "mean_eV": -0.22, "range_eV": [-0.29, -0.14], "filled_percent": 100, "on_the_dopant_percent": 33}, {"shell": "d", "lies": "in the gap", "spin": "minority", "mean_eV": 0.07, "range_eV": [-0.06, 0.21], "filled_percent": 73, "on_the_dopant_percent": 42}], "energies_looked_at_eV": [-0.9, 4.7]}, "TASK, a meta-GGA made for band gaps": {"k_mesh": "3×3×3, through Γ", "spin": "It was started with a moment, and the array's moments are all parallel. An edge's level is the two spins' mean.", "outcome": "The dopant mixes so strongly with the host's valence band that its holes are neither clearly free nor clearly bound, so they are given no number, Fermi level or mass.", "moment_bohr_magnetons": {"cell": 0.99, "in_the_dopant's_sphere": 0.29, "in_its_neighbours'": 0.24}, "undoped_gap_eV": 2.81, "conduction_edge": {"shift_eV": 0.013, "weight_kept_percent": 100, "on_the_dopant_percent": 0.4, "minority_spin_over_majority_eV": 0.001}, "valence_edge": {"note": "It isn't well defined, since the dopant spreads its weight over levels that lie well apart.", "split_in_the_minority_spin_between": [{"shift_eV": -0.128, "weight_percent": 53}, {"shift_eV": 0.247, "weight_percent": 45}]}, "impurity_bands_in_the_gap": [{"spin": "minority", "mean_eV": 0.14, "range_eV": [0.02, 0.25], "filled_percent": 67, "on_the_dopant_percent": 47, "on_its_neighbours_percent": 25, "can_hold_electrons": 3}], "dopant's_own_levels": [{"shell": "d", "lies": "in the valence band", "spin": "majority", "mean_eV": -0.24, "range_eV": [-0.31, -0.17], "filled_percent": 100, "on_the_dopant_percent": 30}, {"shell": "d", "lies": "in the gap", "spin": "minority", "mean_eV": 0.13, "range_eV": [0.03, 0.25], "filled_percent": 71, "on_the_dopant_percent": 47}], "energies_looked_at_eV": [-1.0, 5.4]}, "LAK, a meta-GGA made for gaps and bonding": {"k_mesh": "3×3×3, through Γ", "spin": "It was started with a moment, and the array's moments are all parallel. An edge's level is the two spins' mean.", "outcome": "The dopant mixes so strongly with the host's valence band that its holes are neither clearly free nor clearly bound, so they are given no number, Fermi level or mass.", "moment_bohr_magnetons": {"cell": 0.99, "in_the_dopant's_sphere": 0.3, "in_its_neighbours'": 0.24}, "undoped_gap_eV": 2.322, "conduction_edge": {"shift_eV": 0.018, "weight_kept_percent": 100, "on_the_dopant_percent": 0.4, "minority_spin_over_majority_eV": 0.003}, "valence_edge": {"note": "It isn't well defined, since the dopant spreads its weight over levels that lie well apart.", "split_in_the_minority_spin_between": [{"shift_eV": -0.122, "weight_percent": 52}, {"shift_eV": 0.237, "weight_percent": 46}]}, "impurity_bands_in_the_gap": [{"spin": "minority", "mean_eV": 0.17, "range_eV": [0.09, 0.24], "filled_percent": 52, "on_the_dopant_percent": 42, "on_its_neighbours_percent": 24, "can_hold_electrons": 2}], "dopant's_own_levels": [{"shell": "d", "lies": "in the valence band", "spin": "majority", "mean_eV": -0.24, "range_eV": [-0.31, -0.16], "filled_percent": 100, "on_the_dopant_percent": 32}, {"shell": "d", "lies": "in the gap", "spin": "minority", "mean_eV": 0.12, "range_eV": [0.01, 0.24], "filled_percent": 71, "on_the_dopant_percent": 46}], "energies_looked_at_eV": [-1.1, 5.0]}, "no_result": {"HSE06": "It wasn't run in this cell."}}, "run_times": ["PBEsol relaxation of a doped cell in VASP, 6 runs (64 atoms): 391 to 905 s each on 8 vCPUs (AMD EPYC, Intel Xeon).", "r²SCAN relaxation of a doped cell in VASP, 5 runs (64 to 128 atoms): 2,110 to 10,110 s each on 32 vCPUs (AMD EPYC, Intel Xeon).", "r²SCAN bands of the doped cell in VASP (128 atoms): 10,226 s on 32 vCPUs (AMD EPYC).", "r²SCAN bands of the undoped cell in VASP (128 atoms): 2,644 s on 32 vCPUs (Intel Xeon).", "r²SCAN bands of the undoped cell with carriers in a uniform background in VASP (128 atoms): 3,876 s on 32 vCPUs (AMD EPYC).", "TASK bands of the doped cell in VASP (128 atoms): 17,859 s on 32 vCPUs (AMD EPYC).", "TASK bands of the undoped cell in VASP (128 atoms): 9,050 s on 32 vCPUs (AMD EPYC).", "LAK bands of the doped cell in VASP (128 atoms): 7,022 s on 32 vCPUs (Intel Xeon).", "LAK bands of the undoped cell in VASP (128 atoms): 4,949 s on 32 vCPUs (AMD EPYC).", "r²SCAN stress of the doped cell in VASP (128 atoms): 11,710 s on 32 vCPUs (AMD EPYC).", "r²SCAN stress of the undoped cell in VASP (128 atoms): 3,725 s on 32 vCPUs (AMD EPYC)."]}